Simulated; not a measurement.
{"formula": "C18H33N3O5", "space_group": "P1", "property": "electric field gradients and quadrupole couplings", "method": {"name": "r²SCAN+rVV10", "program": "dft", "known_error": "In our tests on 74 crystals, 83 quadrupole couplings of various elements lay typically 10% from the measured ones, and within 25% four times in five, though small ones can be far off."}, "notes": ["The gradients are for atoms at rest. Vzz is the tensor's principal value of largest size. A coupling is the size of eQVzz/h, for the isotope's tabulated quadrupole moment Q (Stone, IAEA, INDC(NDS)-0833, 2021). A site's number counts its element's sites in the structure's order.", "Our tests had no ²H, and no ¹⁴N in a molecule. Where water or a CH₃, NH₃ or NH₄ group turns, a measured coupling is an average, and can be far smaller.", "The remaining notes are on the crystal's structure and ground state.", "In a crystal of molecules, the gap in r²SCAN+rVV10 was typically 35 to 45% narrower than by G₀W₀ in our tests."], "caution": "Some of these results are doubtful; see the notes after them.", "values": {"sites": {"C1": {"Vzz_1e21_V_per_m2": 0.65, "asymmetry": 0.17}, "C2": {"Vzz_1e21_V_per_m2": 4.27, "asymmetry": 0.2}, "C3": {"Vzz_1e21_V_per_m2": -1.0, "asymmetry": 0.88}, "C4": {"Vzz_1e21_V_per_m2": 3.46, "asymmetry": 0.58}, "C5": {"Vzz_1e21_V_per_m2": -0.36, "asymmetry": 0.59}, "C6": {"Vzz_1e21_V_per_m2": 2.67, "asymmetry": 0.22}, "C7": {"Vzz_1e21_V_per_m2": -0.43, "asymmetry": 0.34}, "C8": {"Vzz_1e21_V_per_m2": -0.62, "asymmetry": 0.94}, "C9": {"Vzz_1e21_V_per_m2": -0.83, "asymmetry": 0.44}, "C10": {"Vzz_1e21_V_per_m2": 0.63, "asymmetry": 0.29}, "C11": {"Vzz_1e21_V_per_m2": 3.63, "asymmetry": 0.4}, "C12": {"Vzz_1e21_V_per_m2": 3.38, "asymmetry": 0.61}, "C13": {"Vzz_1e21_V_per_m2": 4.08, "asymmetry": 0.19}, "C14": {"Vzz_1e21_V_per_m2": 0.71, "asymmetry": 0.55}, "C15": {"Vzz_1e21_V_per_m2": 0.79, "asymmetry": 0.39}, "C16": {"Vzz_1e21_V_per_m2": -0.51, "asymmetry": 0.39}, "C17": {"Vzz_1e21_V_per_m2": -0.34, "asymmetry": 0.15}, "C18": {"Vzz_1e21_V_per_m2": -0.34, "asymmetry": 0.73}, "H1": {"Vzz_1e21_V_per_m2": 2.86, "asymmetry": 0.26, "isotope": "2H", "quadrupole_coupling_size_MHz": 0.198, "highest_NQR_line_MHz": 0.161}, "H2": {"Vzz_1e21_V_per_m2": 2.68, "asymmetry": 0.04, "isotope": "2H", "quadrupole_coupling_size_MHz": 0.185, "highest_NQR_line_MHz": 0.141}, "H3": {"Vzz_1e21_V_per_m2": 2.61, "asymmetry": 0.03, "isotope": "2H", "quadrupole_coupling_size_MHz": 0.18, "highest_NQR_line_MHz": 0.137}, "H4": {"Vzz_1e21_V_per_m2": 2.71, "asymmetry": 0.02, "isotope": "2H", "quadrupole_coupling_size_MHz": 0.187, "highest_NQR_line_MHz": 0.141}, "H5": {"Vzz_1e21_V_per_m2": 2.78, "asymmetry": 0.02, "isotope": "2H", "quadrupole_coupling_size_MHz": 0.192, "highest_NQR_line_MHz": 0.145}, "H6": {"Vzz_1e21_V_per_m2": 2.81, "asymmetry": 0.03, "isotope": "2H", "quadrupole_coupling_size_MHz": 0.194, "highest_NQR_line_MHz": 0.147}, "H7": {"Vzz_1e21_V_per_m2": 2.74, "asymmetry": 0.02, "isotope": "2H", "quadrupole_coupling_size_MHz": 0.189, "highest_NQR_line_MHz": 0.143}, "H8": {"Vzz_1e21_V_per_m2": 2.79, "asymmetry": 0.04, "isotope": "2H", "quadrupole_coupling_size_MHz": 0.193, "highest_NQR_line_MHz": 0.147}, "H9": {"Vzz_1e21_V_per_m2": 2.83, "asymmetry": 0.03, "isotope": "2H", "quadrupole_coupling_size_MHz": 0.196, "highest_NQR_line_MHz": 0.148}, "H10": {"Vzz_1e21_V_per_m2": 2.64, "asymmetry": 0.06, "isotope": "2H", "quadrupole_coupling_size_MHz": 0.182, "highest_NQR_line_MHz": 0.139}, "H11": {"Vzz_1e21_V_per_m2": 2.77, "asymmetry": 0.02, "isotope": "2H", "quadrupole_coupling_size_MHz": 0.191, "highest_NQR_line_MHz": 0.144}, "H12": {"Vzz_1e21_V_per_m2": 2.8, "asymmetry": 0.04, "isotope": "2H", "quadrupole_coupling_size_MHz": 0.194, "highest_NQR_line_MHz": 0.147}, "H13": {"Vzz_1e21_V_per_m2": 2.66, "asymmetry": 0.03, "isotope": "2H", "quadrupole_coupling_size_MHz": 0.184, "highest_NQR_line_MHz": 0.14}, "H14": {"Vzz_1e21_V_per_m2": 2.71, "asymmetry": 0.02, "isotope": "2H", "quadrupole_coupling_size_MHz": 0.187, "highest_NQR_line_MHz": 0.141}, "H15": {"Vzz_1e21_V_per_m2": 2.81, "asymmetry": 0.03, "isotope": "2H", "quadrupole_coupling_size_MHz": 0.194, "highest_NQR_line_MHz": 0.147}, "H16": {"Vzz_1e21_V_per_m2": 2.73, "asymmetry": 0.02, "isotope": "2H", "quadrupole_coupling_size_MHz": 0.188, "highest_NQR_line_MHz": 0.143}, "H17": {"Vzz_1e21_V_per_m2": 2.8, "asymmetry": 0.02, "isotope": "2H", "quadrupole_coupling_size_MHz": 0.193, "highest_NQR_line_MHz": 0.146}, "H18": {"Vzz_1e21_V_per_m2": 2.81, "asymmetry": 0.02, "isotope": "2H", "quadrupole_coupling_size_MHz": 0.194, "highest_NQR_line_MHz": 0.147}, "H19": {"Vzz_1e21_V_per_m2": 2.83, "asymmetry": 0.26, "isotope": "2H", "quadrupole_coupling_size_MHz": 0.196, "highest_NQR_line_MHz": 0.159}, "H20": {"Vzz_1e21_V_per_m2": 2.62, "asymmetry": 0.05, "isotope": "2H", "quadrupole_coupling_size_MHz": 0.181, "highest_NQR_line_MHz": 0.138}, "H21": {"Vzz_1e21_V_per_m2": 2.74, "asymmetry": 0.03, "isotope": "2H", "quadrupole_coupling_size_MHz": 0.189, "highest_NQR_line_MHz": 0.143}, "H22": {"Vzz_1e21_V_per_m2": 2.8, "asymmetry": 0.03, "isotope": "2H", "quadrupole_coupling_size_MHz": 0.193, "highest_NQR_line_MHz": 0.146}, "H23": {"Vzz_1e21_V_per_m2": 2.69, "asymmetry": 0.03, "isotope": "2H", "quadrupole_coupling_size_MHz": 0.186, "highest_NQR_line_MHz": 0.141}, "H24": {"Vzz_1e21_V_per_m2": 2.73, "asymmetry": 0.02, "isotope": "2H", "quadrupole_coupling_size_MHz": 0.188, "highest_NQR_line_MHz": 0.142}, "H25": {"Vzz_1e21_V_per_m2": 2.78, "asymmetry": 0.01, "isotope": "2H", "quadrupole_coupling_size_MHz": 0.192, "highest_NQR_line_MHz": 0.145}, "H26": {"Vzz_1e21_V_per_m2": 2.55, "asymmetry": 0.07, "isotope": "2H", "quadrupole_coupling_size_MHz": 0.176, "highest_NQR_line_MHz": 0.135}, "H27": {"Vzz_1e21_V_per_m2": 2.74, "asymmetry": 0.03, "isotope": "2H", "quadrupole_coupling_size_MHz": 0.189, "highest_NQR_line_MHz": 0.144}, "H28": {"Vzz_1e21_V_per_m2": 2.7, "asymmetry": 0.02, "isotope": "2H", "quadrupole_coupling_size_MHz": 0.187, "highest_NQR_line_MHz": 0.141}, "H29": {"Vzz_1e21_V_per_m2": 2.81, "asymmetry": 0.03, "isotope": "2H", "quadrupole_coupling_size_MHz": 0.194, "highest_NQR_line_MHz": 0.147}, "H30": {"Vzz_1e21_V_per_m2": 2.69, "asymmetry": 0.02, "isotope": "2H", "quadrupole_coupling_size_MHz": 0.186, "highest_NQR_line_MHz": 0.14}, "H31": {"Vzz_1e21_V_per_m2": 2.77, "asymmetry": 0.01, "isotope": "2H", "quadrupole_coupling_size_MHz": 0.191, "highest_NQR_line_MHz": 0.144}, "H32": {"Vzz_1e21_V_per_m2": 2.75, "asymmetry": 0.04, "isotope": "2H", "quadrupole_coupling_size_MHz": 0.19, "highest_NQR_line_MHz": 0.145}, "H33": {"Vzz_1e21_V_per_m2": 3.03, "asymmetry": 0.21, "isotope": "2H", "quadrupole_coupling_size_MHz": 0.209, "highest_NQR_line_MHz": 0.168}, "O1": {"Vzz_1e21_V_per_m2": -24.0, "asymmetry": 0.98, "isotope": "17O", "quadrupole_coupling_size_MHz": 14.9, "highest_NQR_line_MHz": 3.95}, "O2": {"Vzz_1e21_V_per_m2": -24.2, "asymmetry": 0.95, "isotope": "17O", "quadrupole_coupling_size_MHz": 15.0, "highest_NQR_line_MHz": 4.0}, "O3": {"Vzz_1e21_V_per_m2": -14.0, "asymmetry": 0.45, "isotope": "17O", "quadrupole_coupling_size_MHz": 8.7, "highest_NQR_line_MHz": 2.52}, "O4": {"Vzz_1e21_V_per_m2": -14.0, "asymmetry": 0.5, "isotope": "17O", "quadrupole_coupling_size_MHz": 8.65, "highest_NQR_line_MHz": 2.48}, "O5": {"Vzz_1e21_V_per_m2": -14.4, "asymmetry": 0.46, "isotope": "17O", "quadrupole_coupling_size_MHz": 8.91, "highest_NQR_line_MHz": 2.58}, "N1": {"Vzz_1e21_V_per_m2": -6.78, "asymmetry": 0.37, "Vzz_axis": "at 87° to the line to its nearest atom, an H", "isotope": "14N", "quadrupole_coupling_size_MHz": 3.35, "highest_NQR_line_MHz": 2.83}, "N2": {"Vzz_1e21_V_per_m2": 10.8, "asymmetry": 0.98, "isotope": "14N", "quadrupole_coupling_size_MHz": 5.33, "highest_NQR_line_MHz": 5.3}, "N3": {"Vzz_1e21_V_per_m2": 11.0, "asymmetry": 0.98, "isotope": "14N", "quadrupole_coupling_size_MHz": 5.45, "highest_NQR_line_MHz": 5.42}}}, "structure": {"cell": {"a": 4.761, "b": 5.784, "c": 19.513, "alpha": 84.29, "beta": 88.26, "gamma": 67.5}, "sites": [["C", "1a", 0, 0, 0], ["C", "1a", 0.0049, 0.7529, 0.0347], ["C", "1a", 0.0847, 0.716, 0.1108], ["C", "1a", 0.0723, 0.4723, 0.1435], ["C", "1a", 0.1182, 0.1113, 0.5433], ["C", "1a", 0.1277, 0.3344, 0.4958], ["C", "1a", 0.1488, 0.1458, 0.6188], ["C", "1a", 0.2048, 0.2363, 0.3059], ["C", "1a", 0.2939, 0.451, 0.8221], ["C", "1a", 0.2958, 0.6536, 0.766], ["C", "1a", 0.306, 0.2467, 0.3777], ["C", "1a", 0.3754, 0.5131, 0.8908], ["C", "1a", 0.4409, 0.0351, 0.2674], ["C", "1a", 0.4619, 0.7737, 0.2926], ["C", "1a", 0.5261, 0.1925, 0.8074], ["C", "1a", 0.8844, 0.5799, 0.5157], ["C", "1a", 0.9044, 0.3901, 0.6385], ["C", "1a", 0.916, 0.613, 0.5914], ["H", "1a", -0.0266, 0.4988, 0.9329], ["H", "1a", -0.0118, 0.212, 0.3071], ["H", "1a", 0.0664, 0.4459, 0.8258], ["H", "1a", 0.1347, 0.6299, 0.5989], ["H", "1a", 0.1386, 0.9854, 0.6518], ["H", "1a", 0.1199, 0.836, 0.7745], ["H", "1a", 0.167, 0.4202, 0.2784], ["H", "1a", 0.2125, 0.0224, 0.0098], ["H", "1a", 0.2563, 0.6037, 0.7157], ["H", "1a", 0.3079, 0.7232, 0.1175], ["H", "1a", 0.2963, 0.9387, 0.5284], ["H", "1a", 0.2347, 0.7682, 0.2944], ["H", "1a", 0.3526, 0.3428, 0.4994], ["H", "1a", 0.3731, 0.1509, 0.6276], ["H", "1a", 0.4802, 0.1454, 0.7571], ["H", "1a", 0.5225, 0.0437, 0.8462], ["H", "1a", 0.5156, 0.6725, 0.765], ["H", "1a", 0.5589, 0.7217, 0.3446], ["H", "1a", 0.5432, 0.3251, 0.1587], ["H", "1a", 0.6624, 0.0505, 0.2711], ["H", "1a", 0.6033, 0.6367, 0.2587], ["H", "1a", 0.7545, 0.1953, 0.8065], ["H", "1a", 0.6609, 0.5736, 0.5067], ["H", "1a", 0.68, 0.3805, 0.6339], ["H", "1a", 0.74, 0.7885, 0.6053], ["H", "1a", 0.7876, 0.733, 0.0275], ["H", "1a", 0.8122, 0.1566, 0.0196], ["H", "1a", 0.8966, 0.7384, 0.4819], ["H", "1a", 0.9675, 0.0107, 0.9444], ["H", "1a", 0.9002, 0.0944, 0.535], ["H", "1a", 0.9304, 0.4149, 0.6924], ["H", "1a", 0.9161, 0.8686, 0.1364], ["H", "1a", 0.8817, 0.2969, 0.4116], ["O", "1a", 0.2425, 0.539, 0.0074], ["O", "1a", 0.359, 0.0678, 0.195], ["O", "1a", 0.5722, 0.2152, 0.3904], ["O", "1a", 0.6113, 0.5495, 0.8987], ["O", "1a", 0.8316, 0.4388, 0.1495], ["N", "1a", 0.0851, 0.3018, 0.4246], ["N", "1a", 0.1762, 0.5163, 0.9406], ["N", "1a", 0.3416, 0.3005, 0.1656]], "relaxed_in": "r²SCAN+rVV10", "starting_structure": "a measured one from the Crystallography Open Database"}, "ground_state": {"method": "r²SCAN+rVV10", "program": "dft", "energy_above_hull_meV_per_atom": 161, "magnetic_order": "none"}, "notes_on_the_results": {"notes": ["By Löwdin's projections, N1's p orbital along the axis of Vzz holds 1.59 electrons, and the two across it 1.24 each on average; N2's p orbital along the axis of Vzz holds 0.95 electrons, and the two across it 1.45 each on average; N3's p orbital along the axis of Vzz holds 0.95 electrons, and the two across it 1.46 each on average. These counts move charge from anions to cations, so they compare only between sites with like neighbours, and to about 0.03 electron. In our tests such counts followed large changes of a gradient, but not always those of about 10%.", "Where the asymmetry is near 1, Vzz's sign and axis say little.", "The remaining notes are on the crystal's structure and ground state.", "Its volume ends 7% smaller than in the measured structure from which it began. The calculation leaves out thermal and zero-point expansion."]}, "run_times": {"this_property": ["r²SCAN+rVV10 single point with electric field gradients (59 atoms, 84 k-points): 34 s on 16 vCPUs (AMD EPYC).", "r²SCAN+rVV10 single point (59 atoms, 84 k-points): 54 s on 16 vCPUs (AMD EPYC).", "Together these used 23 vCPU-minutes."]}}